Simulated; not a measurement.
{"formula": "KNa2DyCl6", "space_group": "R3", "property": "refractive index and optical absorption", "method": {"name": "r²SCAN+rVV10 by independent particles, moved to HSE06's gap, without excitons, local fields, phonons or spin–orbit coupling", "program": "our DFT code", "known_error": "We have no test with 4f electrons held in the core, and in our tests on 54 other crystals with direct gaps over 1.2 eV, it missed the refractive index measured below the gap by 3% on average."}, "notes": ["The 4f electrons of Dy are held in the core, so every transition from or to them is missing, and the real crystal can absorb light below these onsets.", "The onsets rest on HSE06's gap, which is too narrow in such halides, and leave out excitons, which lower a real edge and so take back part of that error. In our tests on five, that gap lay from 1.5 eV under the measured edge of absorption to 0.3 above it.", "Coordinates of k are in the reciprocal axes of the conventional cell.", "The remaining notes are on the crystal's structure and ground state.", "Dy is calculated as trivalent, with its 4f electrons held in the core, so their moment and levels are left out. Its PAW file is pslibrary's, regenerated with an added f projector that was set by agreement with VASP.", "The gap in r²SCAN+rVV10 is usually too narrow, but the 4f levels that are left out, above all Pr's and Tb's, can really lie inside a wide gap, and make the real one narrower still."], "values": {"refractive_index_at_long_wavelengths": 1.62, "electronic_permittivity": 2.64, "refractive_index_at_589_nm": 1.65, "refractive_index_at_589_nm_by_polarisation": {"across c": 1.65, "along c": 1.64}, "birefringence_at_long_wavelengths": 0.001, "birefringence_at_589_nm": 0.001, "abbe_number": 45, "onset_of_direct_absorption_at_1_per_μm_eV": 6.97, "onset_above_band_gap_eV": 0.01, "onset_of_direct_absorption_at_10_per_μm_eV": 7.03, "direct_absorption_at_589_nm_per_μm": 0, "efficiency_of_an_ideal_solar_cell_0.5_μm_thick_by_direct_absorption_percent": 0.0}, "structure": {"cell": {"a": 7.045, "c": 19.079}, "sites": [["K", "3a", 0, 0, 0], ["Na", "3a", 0, 0, 0.1997], ["Na", "3a", 0, 0, 0.713], ["Dy", "3a", 0, 0, 0.5174], ["Cl", "9b", 0.0172, 0.3378, 0.1138], ["Cl", "9b", 0.0723, 0.7139, 0.2735]], "relaxed_in": "r²SCAN+rVV10", "starting_structure": "a calculated one from the Alexandria database"}, "ground_state": {"method": "r²SCAN+rVV10", "program": "our DFT code", "energy_above_hull_meV_per_atom": 30, "magnetic_order_without_4f_moments": "none"}, "notes_on_the_results": {"notes": ["Every transition is moved up by 0.93 eV, which makes the least direct gap 6.97 eV, as in HSE06. That is also its band gap, to within 0.02 eV.", "The transition across r²SCAN+rVV10's least direct gap, at a point near k = (0.4, −0.38, 0.24), is weak: its Kane energy 2|p|²/m is 0.15 eV, as a mean over polarisations (0.11 across c and 0.24 along c). The first transition at that point whose mean Kane energy is 1 eV or more lies 0.61 eV higher. But absorption is strong just above that gap, so the transition across the least direct gap doesn't describe the edge.", "Up to 14 eV, the mean ε₂, smoothed by 0.1 eV, has peaks of 4.1 at 7.5 eV, 3.8 at 10.3 eV and 3.1 at 12.9 eV."]}, "run_times": {"this_property": ["Our DFT code, HSE06 single point with band energies (10 atoms, 25 k-points, bands at 6 k-points): 67 s on 16 vCPUs (Intel Xeon).", "Our DFT code, r²SCAN+rVV10 single point with independent-particle optics (10 atoms, 4×4×4 k-mesh, 99 bands, k·p interpolation between the k-points): 58 s on 4 vCPUs (Intel Xeon).", "Our DFT code, r²SCAN+rVV10 single point with independent-particle optics (10 atoms, 4×4×4 k-mesh, 1 k-point for the optics, 36 empty bands): 63 s on 4 vCPUs (Intel Xeon).", "Together these used 26 vCPU-minutes."]}}